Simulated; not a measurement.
{"property": "XPS core-level shifts at a defect", "host": "cubic BN", "formula": "BN", "space_group": "F-43m", "defect": "N on a site of B", "symbol": "N_B(0)", "charge": 0, "series": ["Core-level shifts of the host's atoms around native defects in cubic BN"], "method": "Every value is calculated by DFT, and not measured, in the plane-wave PAW program VASP 6.6.1. The cell has 216 sites, on a lattice from r²SCAN in our DFT code, with one mean-value k-point, a cutoff of 410 eV and the PAW files B_GW and N. The start is the lowest state of this charge in an earlier search of many sites, shapes and spins, in r²SCAN and HSE06. Its relaxation is in the meta-GGA r²SCAN, as a closed shell. That state's bonds, charges and core levels are used to choose at most three atoms, within 5.5 Å of the defect. On that structure, r²SCAN, the screened hybrid HSE06 and the GGA PBEsol give each one's binding energy as the difference of two total energies (ΔSCF), without and with a whole core hole. Its electron leaves the cell, the valence electrons relax, and the atoms and the other core electrons are held. The hole has no spin, and there is no spin–orbit coupling. Such an energy holds a constant of the PAW file, so only its shift is given, from a reference in the same supercell. Our own code aligns each cell with the perfect one by its far atoms' core levels, and takes out the potential of a charged defect's images, as Kumagai and Oba's point charges (Phys. Rev. B 89, 195205) in the crystal's calculated static permittivity. Bader charges are from critic2, with the smooth valence density summed in the whole density's basins, so they can differ from all-electron ones. The warm-ups start from neutral atoms' density, which in a charged cell draws a harmless warning from VASP's mixer (BRMIX).", "definitions": "A positive shift is to a higher binding energy. It's that between two peaks of one sample, with one Fermi level, in the limit of few defects. A defect that moves the Fermi level also moves all the peaks together, which isn't counted. A charged defect's own potential is counted, with no screening by free carriers or by a nearby defect of the other sign. The initial-state part is from the Kohn–Sham core level in the ground state, and the screening part is the rest, which is negative where the electrons screen the hole better than at the reference. The final state is the one that an SCF with a closed shell reached, and there are no satellites, widths or intensities. Few atoms lie beside a dilute defect, so a shift doesn't show that its peak could be seen. A small v is a vacancy.", "lab_check": "This method missed its lab check, whose mark was a mean miss of 25%. On 36 shifts of a host's atom with one or two known bonds changed, r²SCAN's mean miss was 0.63 eV, or 56% of the measured shifts' mean size (59% in HSE06 and 52% in PBEsol). Of the 34 that were measured at 0.3 eV or more, it gave 33 the right sign and 1 almost no shift, but it gave the smaller shift of Si–H in silicon the wrong sign. All are lines of O, C, Si, Ge or As, so no metal's line was checked, and none was measured at a lone defect in a bulk crystal. They are of the same bond at a surface, at an interface or in a film, where its strain, screening and charge differ. Our shift was too large in 13 of the 14 where our defect was charged (mostly O–H), and too small in 15 of the 22 where it was neutral. On 6 shifts between two forms of a guest, mostly in heavily doped or implanted samples, r²SCAN's mean miss was 2.55 eV (89%), with every sign right. Most of that miss is from two shifts in SiO₂ between forms of opposite charge, which it made about 2.5 times too large.", "known_error": "In our tests in r²SCAN, a cell about twice as large moved 35 shifts at 16 charged defects by a mean 0.02 eV (1.5% of their mean size) and at most 0.08, and 12 shifts at 6 neutral ones by a mean 0.04 eV (6%) and at most 0.15, at a deep defect in silicon. A cutoff of 600 eV with harder PAW files for the light elements moved 20 shifts by a mean 0.01 eV (0.7%). Like atoms' core levels in the perfect cells differ by up to 0.04 eV, and mostly by under 0.01, so a shift of under 0.1 eV means little. Searching 47 defects again, with three times the random moves, found a state that was over 0.1 eV lower at 5 of their 154 stable charges (3%), all in oxides.", "notes": ["In our test on one pair of gas molecules, the frozen core of this PAW file for B made the B 1s shift 7% larger than all-electron ΔSCF's in PySCF."], "lines": [{"line": "N 1s", "atom": "N1", "which": "part of the defect itself, on no site of N's own or sharing one", "neighbours_in_r²SCAN": "3 N at 1.44 Å", "Bader_charge_in_r²SCAN_e": -0.13, "against": "the line of N in the perfect crystal", "shift_eV": {"r²SCAN": 2.49, "HSE06": 2.51, "PBEsol": 2.46}, "agreement_between_methods": "The three methods agree on the sign. They span 0.05 eV, or 2% of their mean size.", "parts_in_r²SCAN_eV": {"initial_state": 2.61, "screening": -0.12}, "alignment_and_images_included_in_r²SCAN_eV": 0.01, "reference_sites_in_r²SCAN": [{"neighbours": "4 B at 1.56 Å", "Bader_charge_e": -2.19}]}, {"line": "N 1s", "atom": "N5", "which": "of the N at and around the defect, the one with the largest initial-state shift, which is on or near a site of its own, 2.3 Å from the nearest part of the defect", "neighbours_in_r²SCAN": "3 B at 1.46 Å", "Bader_charge_in_r²SCAN_e": -2.19, "against": "the line of N in the perfect crystal", "shift_eV": {"r²SCAN": -2.66, "HSE06": -2.76, "PBEsol": -2.59}, "agreement_between_methods": "The three methods agree on the sign. They span 0.17 eV, or 6% of their mean size.", "parts_in_r²SCAN_eV": {"initial_state": -2.81, "screening": 0.15}, "alignment_and_images_included_in_r²SCAN_eV": 0.01, "reference_sites_in_r²SCAN": [{"neighbours": "4 B at 1.56 Å", "Bader_charge_e": -2.19}]}, {"line": "B 1s", "atom": "B19", "which": "of the B at and around the defect, the one with the largest initial-state shift, which is on or near a site of its own, 2.9 Å from the nearest part of the defect", "neighbours_in_r²SCAN": "4 N at 1.46 to 1.59 Å", "Bader_charge_in_r²SCAN_e": 2.21, "against": "the line of B in the perfect crystal", "shift_eV": {"r²SCAN": -0.71, "HSE06": -0.72, "PBEsol": -0.69}, "agreement_between_methods": "The three methods agree on the sign. They span 0.03 eV, or 4% of their mean size.", "parts_in_r²SCAN_eV": {"initial_state": -0.75, "screening": 0.04}, "alignment_and_images_included_in_r²SCAN_eV": 0.01, "reference_sites_in_r²SCAN": [{"neighbours": "4 N at 1.56 Å", "Bader_charge_e": 2.19}]}], "structure_in_r²SCAN": {"shape": "One N lies 0.45 Å from a 4-fold site of B, with 3 N at 1.44 Å.", "largest_force_eV_per_Å": 0.03, "triplet_above_the_closed_shell_at_this_structure_and_k_point_eV": 2.74, "nearest_and_most_shifted_atoms": {"columns": "atom, x, y and z (Å from the defect's middle), Bader charge (e), and initial-state shift (eV; B 1s and N 1s) from its own site in the perfect crystal, or for one of the defect's own atoms from its reference", "rows": ["N1 0.000 0.000 0.000 -0.13 +2.61", "N2 1.083 -0.670 -0.670 -1.44 +2.00", "N3 -0.670 1.083 -0.670 -1.44 +2.00", "N4 -0.670 -0.670 1.084 -1.44 +2.00", "N5 1.300 1.300 1.302 -2.19 -2.81", "B6 0.232 -1.589 -1.588 +2.20 +0.09", "B7 -1.589 0.232 -1.588 +2.20 +0.09", "B8 -1.589 -1.589 0.233 +2.20 +0.10", "B9 0.289 2.056 -1.531 +2.19 +0.36", "B10 2.056 0.289 -1.531 +2.19 +0.36", "B11 2.056 -1.531 0.290 +2.19 +0.36", "B12 -1.531 2.056 0.290 +2.19 +0.36", "B13 -1.531 0.289 2.057 +2.19 +0.36", "B14 0.289 -1.531 2.057 +2.19 +0.36", "N15 -0.658 -0.658 -2.471 -2.19 +0.10", "N16 -2.472 -0.658 -0.657 -2.19 +0.10", "B17 2.069 2.069 0.328 +2.21 -0.74", "B18 0.327 2.069 2.070 +2.21 -0.75", "B19 2.069 0.327 2.070 +2.21 -0.75"]}, "primitive_cell_Å": ["1.8049 -1.8049 0.0000", "-1.8049 0.0000 -1.8049", "1.8049 1.8049 0.0000"], "supercell_matrix": [[-3, 0, 3], [-3, 0, -3], [-3, -6, -3]], "nearest_image_Å": 10.8}, "run_times": ["r²SCAN relaxation in VASP, with core levels and a triplet's single point (216 atoms): 313 s on 16 vCPUs (AMD EPYC).", "r²SCAN relaxation of the perfect cell in VASP, with core levels (216 atoms): 154 s on 16 vCPUs (AMD EPYC).", "r²SCAN single point in VASP, and its Bader charges in critic2, 2 runs (216 atoms): 140 to 168 s each on 16 vCPUs (AMD EPYC).", "r²SCAN single points without a core hole and with each, in VASP, from a semilocal warm-up, 3 runs (216 atoms): 161 to 598 s each on 16 vCPUs (AMD EPYC).", "HSE06 single point without a core hole, in VASP, from a semilocal warm-up, 2 runs (216 atoms): 328 to 555 s each on 16 vCPUs (AMD EPYC, Intel Xeon).", "HSE06 single point with a core hole, in VASP, from a semilocal warm-up, 5 runs (216 atoms): 319 to 2,287 s each on 16 vCPUs (AMD EPYC, Intel Xeon).", "PBEsol single points without a core hole and with each, in VASP, from a semilocal warm-up, 3 runs (216 atoms): 101 to 303 s each on 16 vCPUs (AMD EPYC).", "PBEsol single point without a core hole, in VASP, from a semilocal warm-up (216 atoms): 150 s on 16 vCPUs (AMD EPYC)."]}